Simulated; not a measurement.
{"formula": "Cs4Rb2BiSb", "space_group": "P-6m2", "property": "Bader charges", "method": {"name": "r²SCAN+rVV10, with Bader's analysis of the density", "program": "our DFT code", "known_error": "In our tests on over 100 crystals, our DFT code's and VASP's mean charges of an element differed by 0.01 e in the median, and by about 0.3 e at most, in perchlorates, where our DFT code's match a calculation with all the electrons."}, "notes": ["A Bader charge is not an oxidation state: in a salt it's usually smaller, and in an alloy it also counts how the atoms share the space.", "Our own script averages the atoms' charges, and gives any maximum of the density on a bond between two like atoms of a non-metal or metalloid to those atoms.", "The values leave out spin–orbit coupling.", "The remaining notes are on the crystal's structure and ground state.", "The ground state's two gaps alone don't show whether spin–orbit coupling has inverted the bands.", "Without spin–orbit coupling, the gap in r²SCAN+rVV10 of a compound of Pb, Bi or Po can be far wider than the real one, as it is in PbTe and Bi₂Te₃.", "With spin–orbit coupling a gap in r²SCAN+rVV10 is usually too narrow, unless the bands are inverted, so it needn't be nearer the real one than the gap without."], "values": {"mean_charges_e": {"Cs": 0.62, "Rb": 0.67, "Bi": -1.89, "Sb": -1.94}, "mean_basin_volumes_Å3": {"Cs": 46.2, "Rb": 35.2, "Bi": 77.4, "Sb": 75.2}}, "structure": {"cell": {"a": 6.412, "c": 11.832}, "sites": [["Cs", "2g", 0, 0, 0.336], ["Cs", "2h", "1/3", "2/3", 0.1677], ["Rb", "1e", "2/3", "1/3", 0], ["Rb", "1f", "2/3", "1/3", 0.5], ["Bi", "1a", 0, 0, 0], ["Sb", "1d", "1/3", "2/3", 0.5]], "relaxed_in": "r²SCAN+rVV10", "starting_structure": "a calculated one from the Open Quantum Materials Database"}, "ground_state": {"method": "r²SCAN+rVV10", "program": "our DFT code", "energy_above_hull_meV_per_atom": 16, "magnetic_order": "none"}, "notes_on_the_results": {"notes": ["The basins leave out 3% of the cell, where the density is under 0.001 electrons per bohr³."]}, "run_times": {"this_property": ["Our DFT code, r²SCAN+rVV10 single point with Bader charges (8 atoms, 144 k-points): 46 s on 4 vCPUs (Intel Xeon)."]}}